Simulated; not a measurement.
{"formula": "C3H5N7O5", "space_group": "P2_1", "property": "relaxed structure and formation energy", "method": {"name": "r²SCAN+rVV10", "program": "dft", "known_error": "On molecular and organic crystals with hydrogen in our tests, none with a Hubbard U, it put 14 formation energies 0.1 eV per atom below their measured enthalpies, and made volumes 5% too small, on average. Its competing phases and elements may have used any of our builds. Put on one zero, their energies agreed within 0.13 meV per atom in nine of ten, but about one magnetic run in fifty ended in another state."}, "notes": ["The hull is built from a list of measured and predicted phases of these elements, in the same method. Most of those were relaxed by a learned potential and then loosely by DFT, which in a few left the potential's cell as it was.", "The formation energy leaves out zero-point energy, which matters with so much hydrogen, and in our tests those of compounds rich in N–H bonds lay 0.06 to 0.19 eV per atom below their measured enthalpies.", "The cohesive energy is relative to free atoms, and not to free molecules.", "An organic compound can lie far above the hull and still keep, since its bonds change only over high barriers.", "The groups are judged by their atoms' distances, and leave out bonds to metals.", "A label such as C1 counts that element's sites, in the structure's order.", "The formation energy is relative to graphite, H₂ molecules, O₂ molecules and N₂ molecules.", "Our list of phases has no other structure of this formula, so none was compared.", "In a crystal of molecules, the gap in r²SCAN+rVV10 was typically 35 to 45% narrower than by G₀W₀ in our tests."], "structure": {"cell": {"a": 7.427, "b": 4.969, "c": 10.278, "beta": 95.83}, "sites": [["C", "2a", 0.1167, 0, 0.1642], ["C", "2a", 0.2753, 0.2248, 0.0362], ["C", "2a", 0.3448, 0.6037, 0.6884], ["H", "2a", 0.0515, 0.9449, 0.2494], ["H", "2a", 0.2449, 0.3783, 0.2234], ["H", "2a", 0.2418, 0.921, 0.8912], ["H", "2a", 0.3085, 0.7183, 0.489], ["H", "2a", 0.3537, 0.3767, 0.9931], ["O", "2a", 0.1023, 0.039, 0.6885], ["O", "2a", 0.12, 0.0843, 0.4796], ["O", "2a", 0.3114, 0.6369, 0.8011], ["O", "2a", 0.3407, 0.6057, 0.3351], ["O", "2a", 0.4976, 0.1832, 0.8246], ["N", "2a", 0.1183, 0.8527, 0.0589], ["N", "2a", 0.1586, 0.973, 0.5851], ["N", "2a", 0.2138, 0.2297, 0.1537], ["N", "2a", 0.2175, 0.9979, 0.9807], ["N", "2a", 0.2742, 0.7617, 0.582], ["N", "2a", 0.4593, 0.4254, 0.6357], ["N", "2a", 0.4638, 0.7385, 0.2864]], "relaxed_in": "r²SCAN+rVV10", "before_relaxation": {"source": "a measured one from the Crystallography Open Database", "space_group": "P2_1", "cell": {"a": 7.616, "b": 4.984, "c": 10.312, "beta": 95.53}, "sites": [["C", "2a", 0.1181, 0, 0.164], ["C", "2a", 0.2734, 0.223, 0.036], ["C", "2a", 0.3453, 0.6001, 0.6894], ["H", "2a", 0.0598, 0.9533, 0.2382], ["H", "2a", 0.2349, 0.3541, 0.2134], ["H", "2a", 0.2367, 0.9494, 0.9015], ["H", "2a", 0.3106, 0.7149, 0.5062], ["H", "2a", 0.3438, 0.3553, 0.9995], ["O", "2a", 0.1034, 0.0257, 0.69], ["O", "2a", 0.121, 0.0752, 0.4817], ["O", "2a", 0.3091, 0.6311, 0.8006], ["O", "2a", 0.3447, 0.6053, 0.3336], ["O", "2a", 0.4982, 0.1881, 0.8268], ["N", "2a", 0.1157, 0.854, 0.0588], ["N", "2a", 0.1602, 0.9641, 0.5866], ["N", "2a", 0.2149, 0.2283, 0.1539], ["N", "2a", 0.2149, 0.9997, 0.9801], ["N", "2a", 0.276, 0.7557, 0.5828], ["N", "2a", 0.4602, 0.4248, 0.6365], ["N", "2a", 0.4645, 0.7398, 0.285]]}}, "values": {"formation_energy_eV_per_atom": -0.206, "energy_above_hull_meV_per_atom": 502, "cohesive_energy_eV_per_atom": 4.34, "band_gap_eV": 3.44, "gap_is_direct": true, "least_direct_gap_eV": 3.44, "density_g_per_cm3": 1.93, "volume_Å3_per_atom": 9.43, "magnetic_order": "none", "covalent_groups_of_non_metals_per_formula_unit": {"C2H4N3": 1, "CHN4O5": 1}, "dimensions_of_bonding": 0, "is_polar": true, "nearest_neighbours_Å": {"H–N": 1.03, "C–H": 1.08, "C–O": 1.22, "O–N": 1.22, "C–N": 1.31}, "neighbours": {"C1 and C2": "1 H at 1.08 Å and 2 N at 1.31 to 1.36 Å (N–C–N 106 to 111°)", "C3": "1 O at 1.22 Å and 2 N at 1.38 and 1.40 Å", "H1 and H5": "1 C at 1.08 Å", "H2 and H4": "1 N at 1.04 Å, facing 1 O at 1.71 to 1.72 Å (N–H···O 168 to 171°)", "H3": "1 N at 1.03 Å, facing 1 O at 1.79 Å (N–H···O 147°)", "O1, O2, O4 and O5": "1 N at 1.22 to 1.27 Å", "O3": "1 C at 1.22 Å", "N1 and N6": "1 C at 1.31 to 1.38 Å and 1 N at 1.32 to 1.35 Å (C–N–N 104 to 117°)", "N2 and N7": "2 O at 1.22 to 1.27 Å and 1 N at 1.32 to 1.36 Å", "N3": "1 H at 1.04 Å and 2 C at 1.33 and 1.36 Å (C–N–C 107°)", "N4 and N5": "1 H at 1.03 to 1.04 Å, 1 C at 1.32 to 1.40 Å and 1 N at 1.35 to 1.36 Å (C–N–N 112 to 127°)"}, "lowest_mixture_of_other_formulas": [{"formula": "C3H3O3N3", "space_group": "C2/c", "share_of_atoms": 0.333, "formation_energy_eV_per_atom": -0.711, "structure_is_from": "the Materials Project"}, {"formula": "NH4HCO3", "space_group": "Pccn", "share_of_atoms": 0.333, "formation_energy_eV_per_atom": -0.965, "structure_is_from": "the Materials Project"}, {"formula": "N2", "space_group": "P4_2/mnm", "share_of_atoms": 0.233, "formation_energy_eV_per_atom": -0.047, "structure_is_from": "the Materials Project"}, {"formula": "CO2", "space_group": "Pa-3", "share_of_atoms": 0.1, "formation_energy_eV_per_atom": -1.384, "structure_is_from": "the Materials Project"}], "energy_above_that_mixture_meV_per_atom": 502}, "measured": ["Measured at 90 K: a = 7.616 Å, b = 4.984 Å, c = 10.312 Å and β = 95.53° (Ye et al., New Journal of Chemistry, 2008; COD 7051805). The relaxed volume is 3.1% smaller. In the measured cell, the relaxed fractional coordinates put every atom but H within 0.06 Å of its measured place, and every H within 0.20 Å. A measured place of H is often rough, above all where it was found with X-rays, which hardly see H and put it too near the atom that it is bonded to.", "Measured: volume 9.74 Å³/atom (90 K, diffraction)."], "notes_on_the_results": {"notes": ["DFT reaches this structure both by itself and after a learned potential has taken the relaxation's first steps. No distortion of lower symmetry was looked for, except any that an order of spins or orbitals brings, so the crystal may be unstable against one.", "The strongest bonds, judged by their lengths, form separate CHN₄O₅ and C₂H₄N₃ groups, and the shortest contact between those is H–O at 1.71 Å. Between atoms other than H it is O–N at 2.71 Å.", "The relaxed crystal is itself among the listed phases, and the Materials Project or the COD lists a sample in its space group.", "No moments survive from a start with parallel spins.", "The band gap is direct, at a point near k = (0, 0.43, 0.5). The valence bands are as high at a point near k = (0.1, 0.31, −0.5), to within 0.01 eV. Here k is in the reciprocal axes of the conventional cell."]}, "run_times": {"relaxation_and_ground_state": ["The learned potential PET-MAD, first guess at the structure, which DFT may not use (40 atoms): 24 s on 4 vCPUs (AMD EPYC).", "r²SCAN+rVV10 single point, 2 runs (40 atoms, 24 k-points, spin-polarised): 11 to 19 s each on 16 vCPUs (AMD EPYC).", "r²SCAN+rVV10 relaxation, 3 runs (40 atoms): from 14 s (100 k-points, 2 steps) to 34 s (24 k-points, 14 steps) on 16 vCPUs (AMD EPYC), summing to 71 s.", "r²SCAN+rVV10 single point with band energies, 3 runs (40 atoms, 24 k-points): from 7 s (bands at 10 k-points) to 19 s (bands at 51 k-points) on 16 vCPUs (AMD EPYC), summing to 41 s.", "Together these used 39 vCPU-minutes."]}}